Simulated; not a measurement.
{"formula": "W5O11(PO4)2", "space_group": "P2_1", "property": "magnetic moments under pressure", "method": {"name": "r²SCAN+U (U = 3 eV on W), from cells of slightly less and more volume with the shape and atoms relaxed, at 0 K", "program": "dft", "known_error": "In our tests of r²SCAN on three strongly magnetic metals, the net moment's fall with pressure was within 12% of the measured one in two of them, but three times too small in YFe₂, and in 29 crystals whose d ln m/d ln V was 1 or more, another meta-GGA found no magnetic order in half, and typically differed by a factor of two in the rest."}, "notes": ["The values leave out spin–orbit coupling.", "The remaining notes are on the crystal's structure and ground state.", "The magnetic orders were compared without spin–orbit coupling, which is strong on W, and can change which is lowest.", "r²SCAN+U can choose the wrong magnetic order, or give one to a crystal that really has none.", "A U can give moments to a compound with one d electron that really has none, as it does the metal SrVO₃, and VO₂, whose ions really pair."], "caution": "Some of these results are doubtful; see the notes after them.", "values": {"log_moment_slope_with_log_volume": null, "hydrostatic_bulk_modulus_GPa": null}, "structure": {"cell": {"a": 6.596, "b": 5.308, "c": 20.656, "beta": 96.08}, "sites": [["W", "2a", 0.0277, 0, 0.1112], ["W", "2a", 0.0397, 0.4858, 0.6084], ["W", "2a", 0.3222, 0.9972, 0.9647], ["W", "2a", 0.3505, 0.9841, 0.5376], ["W", "2a", 0.3888, 0.497, 0.1834], ["P", "2a", 0.2477, 0.4752, 0.3407], ["P", "2a", 0.2891, 0.5072, 0.765], ["O", "2a", 0.1129, 0.4986, 0.8077], ["O", "2a", 0.1123, 0.6901, 0.3595], ["O", "2a", 0.1227, 0.7766, 0.9194], ["O", "2a", 0.1477, 0.2189, 0.3489], ["O", "2a", 0.1468, 0.9872, 0.4652], ["O", "2a", 0.1624, 0.2766, 0.9277], ["O", "2a", 0.1774, 0.9989, 0.0399], ["O", "2a", 0.1794, 0.7585, 0.5827], ["O", "2a", 0.1951, 0.7202, 0.15], ["O", "2a", 0.2022, 0.4758, 0.6939], ["O", "2a", 0.2126, 0.2641, 0.5745], ["O", "2a", 0.2323, 0.2246, 0.1584], ["O", "2a", 0.2817, 0.5072, 0.2693], ["O", "2a", 0.3967, 0.7621, 0.772], ["O", "2a", 0.4367, 0.2908, 0.7823], ["O", "2a", 0.4533, 0.4846, 0.3824], ["O", "2a", 0.47, 0.9953, 0.8873], ["O", "2a", 0.4792, 0.719, 0.9959], ["O", "2a", 0.4834, 0.7081, 0.5038]], "relaxed_in": "r²SCAN+U (U = 3 eV on W)", "starting_structure": "a measured one from the Crystallography Open Database"}, "ground_state": {"method": "r²SCAN+U", "program": "dft", "energy_above_hull_meV_per_atom": 0, "magnetic_order": "ferrimagnetic", "kind_of_order_is_decided_in_this_method": false}, "notes_on_the_results": {"notes": ["Under pressure the structure rearranges, with atoms moving by up to 0.27 Å, so the numbers that follow may be far off, and don't count as results. With 2% less and more volume (steps of 0.02 in ln V), and the shape and atoms relaxed, in the same magnetic order, the pressure changes by +1.42 and −1.65 GPa, which is a bulk modulus of 76.7 GPa. Each 1% of volume changes a by 0.33%, b by 0.45% and c by 0.22%, and the angles too. The integral of the spin density's size, which is 0.11 μB per atom, changes by +17.09% when squeezed and by +0.72% when stretched. Those make no single slope, as where the spin state changes. The squeezed side alone gives a d ln m/d ln V of −8.54 and the stretched side 0.36, and neither counts as a result.", "Its elastic constants didn't settle whether the structure is mechanically stable, and these results are for it with its symmetry kept.", "The remaining notes are on the crystal's structure and ground state.", "The magnetic order is undecided, since the lowest states are too close to rank with confidence.", "The ground state's Fermi level lies about 1.0 eV above a gap of about 1.3 eV, with 4 electrons between them for every 52 atoms.", "The crystal comes out as a metal with its U, which suits insulators: a U favours moments, and an order of charges or orbitals that would open a gap can be missed."]}, "run_times": {"this_property": ["r²SCAN+U relaxation in a fixed cell, 7 runs (52 atoms, 120 k-points, spin-polarised): from 4.5 min (4 steps) to 12 min (7 steps) on 16 vCPUs (AMD EPYC), summing to 65 min."]}}